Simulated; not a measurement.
{"formula": "La2Ag4Al5", "space_group": "Fmmm", "property": "electric field gradients and quadrupole couplings", "method": {"name": "r²SCAN", "program": "dft", "known_error": "In our tests on 74 crystals, 83 quadrupole couplings of various elements lay typically 10% from the measured ones, and within 25% four times in five, though small ones can be far off."}, "notes": ["The gradients are for atoms at rest. Vzz is the tensor's principal value of largest size. A coupling is the size of eQVzz/h, for the isotope's tabulated quadrupole moment Q (Stone, IAEA, INDC(NDS)-0833, 2021). A site's number counts its element's sites in the structure's order."], "caution": "Some of these results are doubtful; see the notes after them.", "values": {"sites": {"La": {"Vzz_1e21_V_per_m2": 8.39, "asymmetry": 0.18, "isotope": "139La", "quadrupole_coupling_size_MHz": 41.8, "highest_NQR_line_MHz": 8.92}, "Ag": {"Vzz_1e21_V_per_m2": -7.12, "asymmetry": 0.19}, "Al1": {"Vzz_1e21_V_per_m2": 1.31, "asymmetry": 0.38, "Vzz_axis": "along b", "isotope": "27Al", "quadrupole_coupling_size_MHz": 4.64, "highest_NQR_line_MHz": 1.35}, "Al2": {"Vzz_1e21_V_per_m2": 0.98, "asymmetry": 0.08, "Vzz_axis": "at 54° to its shortest bond (to Ag)", "isotope": "27Al", "quadrupole_coupling_size_MHz": 3.47, "highest_NQR_line_MHz": 1.04}, "Al3": {"Vzz_1e21_V_per_m2": -1.92, "asymmetry": 0.78, "Vzz_axis": "along c", "isotope": "27Al", "quadrupole_coupling_size_MHz": 6.8, "highest_NQR_line_MHz": 1.86}}}, "structure": {"cell": {"a": 5.536, "b": 9.812, "c": 17.094}, "sites": [["La", "8i", 0, 0, 0.3789], ["Ag", "16m", 0, 0.1635, 0.1303], ["Al", "4a", 0, 0, 0], ["Al", "8e", 0.25, 0.25, 0], ["Al", "8f", 0.25, 0.25, 0.25]], "relaxed_in": "r²SCAN", "starting_structure": "a calculated one from the Alexandria database"}, "ground_state": {"method": "r²SCAN", "program": "dft", "energy_above_hull_meV_per_atom": 76, "magnetic_order": "none"}, "notes_on_the_results": {"notes": ["By Löwdin's projections, Al1's p orbital along the axis of Vzz holds 0.71 electrons, and the two across it 0.91 each on average; Al2's p orbital along the axis of Vzz holds 0.72 electrons, and the two across it 0.88 each on average; Al3's p orbital along the axis of Vzz holds 0.96 electrons, and the two across it 0.81 each on average. These counts move charge from anions to cations, so they compare only between sites with like neighbours, and to about 0.03 electron. In our tests an imbalance of under 0.2 electron followed the gradient poorly.", "At La and Ag, a coarser mesh of k-points may change the gradient by up to a quarter, or by 0.04 × 10²¹ V/m² where it is small."]}, "run_times": {"this_property": ["r²SCAN single point with electric field gradients (11 atoms, 960 k-points): 11 s on 16 vCPUs (AMD EPYC).", "r²SCAN single point with electric field gradients (11 atoms, 375 k-points): 39 s on 4 vCPUs (Intel Xeon).", "r²SCAN single point (11 atoms, 375 k-points): 48 s on 4 vCPUs (Intel Xeon).", "Together these used 8.7 vCPU-minutes."]}}